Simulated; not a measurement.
{"series": "Core levels after adsorption of SiH(NMe2)3 on monoclinic ZrO₂(-111)", "what_changes": "how the surface is ended", "about": "These values are gathered from the members' own records, and the series may have further members that aren't given here. A pair of members is compared in the methods that have both. The methods disagree on it if two put it in opposite orders, each by more than any stated margin, and it's otherwise too close to tell if one is within that margin. Signs are counted likewise. A percentage is null where the mean size is within the margin. Agreement between methods doesn't show that they're right.", "quantities": [{"quantity": "Si 2p3/2 binding energy from the clean face's vacuum level, in eV", "methods_and_checks": ["Plane-wave PAW DFT in VASP 6.6.1, as the difference of total energies with and without a core hole, corrected on a surface for the hole's periodic images. Each functional takes the same structure, which r²SCAN+rVV10 in our DFT code relaxed, mostly from a learned potential's proposal. Each element's binding energies are tied to one measured line, so the functionals' agreement on their size shows little, and it's their changes between members that test them. The runs have a frozen core, and on our test molecules r²SCAN's 2p shifts of Al, Si, P and S were on average 6 to 7% larger than all-electron PySCF's, by up to 0.6 eV, and some metals' were off by as large a share or more. A small shift whose initial- and final-state parts nearly cancel can be off by a larger one. A member with unlike atoms of an element gives the sort that its note names. Unless the quantity names an element, that atom can be of another element from one member to the next, as the one that binds comes first. Outside metals each face has its own zero, its vacuum level, so a change of binding energy between faces includes that of their potentials, and spectra wouldn't show it as it stands. Members can differ in their site and coverage, and their own records have the known errors."], "members": [{"member": "bare monoclinic ZrO₂(-111)", "note": "2p3/2 of Si in SiH(NMe2)3, bonded to H and 3 N, and to O of the surface; its sort is unchecked against measurements", "r²SCAN": 105.94, "HSE06": 106.02, "PBEsol": 105.84}, {"member": "hydroxylated monoclinic ZrO₂(-111), with 4.5 bridging OH per nm²", "note": "2p3/2 of Si in SiH(NMe2)3, bonded to H and 3 N; its sort is unchecked against measurements", "r²SCAN": 106.43, "HSE06": 106.51, "PBEsol": 106.33}], "agreement": {"margin": 0.1, "all methods": {"on_each_member's_sign": {"agree": 2, "disagree": 0}, "on_each_pair's_order": {"agree": 1, "disagree": 0}}, "HSE06 against r²SCAN": {"on_each_member's_sign": {"agree": 2, "disagree": 0}, "on_each_pair's_order": {"agree": 1, "disagree": 0}, "mean_difference": 0.08, "mean_absolute_difference_as_percent_of_the_mean_size": 0.1, "mean_absolute_difference_in_changes_between_members_as_percent_of_their_mean_size": 0.0}, "PBEsol against r²SCAN": {"on_each_member's_sign": {"agree": 2, "disagree": 0}, "on_each_pair's_order": {"agree": 1, "disagree": 0}, "mean_difference": -0.1, "mean_absolute_difference_as_percent_of_the_mean_size": 0.1, "mean_absolute_difference_in_changes_between_members_as_percent_of_their_mean_size": 0.0}}}, {"quantity": "shift from free SiH(NMe2)3's Si bonded to H and 3 N, in eV", "methods_and_checks": ["Plane-wave PAW DFT in VASP 6.6.1, as the difference of total energies with and without a core hole, corrected on a surface for the hole's periodic images. Each functional takes the same structure, which r²SCAN+rVV10 in our DFT code relaxed, mostly from a learned potential's proposal. Each element's binding energies are tied to one measured line, so the functionals' agreement on their size shows little, and it's their changes between members that test them. The runs have a frozen core, and on our test molecules r²SCAN's 2p shifts of Al, Si, P and S were on average 6 to 7% larger than all-electron PySCF's, by up to 0.6 eV, and some metals' were off by as large a share or more. A small shift whose initial- and final-state parts nearly cancel can be off by a larger one. A member with unlike atoms of an element gives the sort that its note names. Unless the quantity names an element, that atom can be of another element from one member to the next, as the one that binds comes first. Outside metals each face has its own zero, its vacuum level, so a change of binding energy between faces includes that of their potentials, and spectra wouldn't show it as it stands. Members can differ in their site and coverage, and their own records have the known errors."], "members": [{"member": "bare monoclinic ZrO₂(-111)", "note": "2p3/2 of Si in SiH(NMe2)3, bonded to H and 3 N, and to O of the surface; counted from free SiH(NMe2)3's Si bonded to H and 3 N; its sort is unchecked against measurements", "r²SCAN": -0.22, "HSE06": -0.19, "PBEsol": -0.25}, {"member": "hydroxylated monoclinic ZrO₂(-111), with 4.5 bridging OH per nm²", "note": "2p3/2 of Si in SiH(NMe2)3, bonded to H and 3 N; counted from free SiH(NMe2)3's Si bonded to H and 3 N; its sort is unchecked against measurements", "r²SCAN": 0.27, "HSE06": 0.31, "PBEsol": 0.24}], "agreement": {"margin": 0.1, "all methods": {"on_each_member's_sign": {"agree": 2, "disagree": 0}, "on_each_pair's_order": {"agree": 1, "disagree": 0}}, "HSE06 against r²SCAN": {"on_each_member's_sign": {"agree": 2, "disagree": 0}, "on_each_pair's_order": {"agree": 1, "disagree": 0}, "mean_difference": 0.035, "mean_absolute_difference_as_percent_of_the_mean_size": 14.3, "mean_absolute_difference_in_changes_between_members_as_percent_of_their_mean_size": 2.0}, "PBEsol against r²SCAN": {"on_each_member's_sign": {"agree": 2, "disagree": 0}, "on_each_pair's_order": {"agree": 1, "disagree": 0}, "mean_difference": -0.03, "mean_absolute_difference_as_percent_of_the_mean_size": 12.2, "mean_absolute_difference_in_changes_between_members_as_percent_of_their_mean_size": 0.0}}}, {"quantity": "N 1s binding energy from the clean face's vacuum level, in eV", "methods_and_checks": ["Plane-wave PAW DFT in VASP 6.6.1, as the difference of total energies with and without a core hole, corrected on a surface for the hole's periodic images. Each functional takes the same structure, which r²SCAN+rVV10 in our DFT code relaxed, mostly from a learned potential's proposal. Each element's binding energies are tied to one measured line, so the functionals' agreement on their size shows little, and it's their changes between members that test them. The runs have a frozen core, and on our test molecules r²SCAN's 2p shifts of Al, Si, P and S were on average 6 to 7% larger than all-electron PySCF's, by up to 0.6 eV, and some metals' were off by as large a share or more. A small shift whose initial- and final-state parts nearly cancel can be off by a larger one. A member with unlike atoms of an element gives the sort that its note names. Unless the quantity names an element, that atom can be of another element from one member to the next, as the one that binds comes first. Outside metals each face has its own zero, its vacuum level, so a change of binding energy between faces includes that of their potentials, and spectra wouldn't show it as it stands. Members can differ in their site and coverage, and their own records have the known errors."], "members": [{"member": "bare monoclinic ZrO₂(-111)", "note": "1s of N in SiH(NMe2)3, bonded to 2 C and Si, and to Zr of the surface; its sort is unchecked against measurements", "r²SCAN": 402.93, "HSE06": 403.0, "PBEsol": 403.12}, {"member": "hydroxylated monoclinic ZrO₂(-111), with 4.5 bridging OH per nm²", "note": "1s of N in SiH(NMe2)3, bonded to 2 C and Si, and to Zr of the surface; its sort is unchecked against measurements", "r²SCAN": 403.9, "HSE06": 403.98, "PBEsol": 404.01}], "agreement": {"margin": 0.1, "all methods": {"on_each_member's_sign": {"agree": 2, "disagree": 0}, "on_each_pair's_order": {"agree": 1, "disagree": 0}}, "HSE06 against r²SCAN": {"on_each_member's_sign": {"agree": 2, "disagree": 0}, "on_each_pair's_order": {"agree": 1, "disagree": 0}, "mean_difference": 0.075, "mean_absolute_difference_as_percent_of_the_mean_size": 0.0, "mean_absolute_difference_in_changes_between_members_as_percent_of_their_mean_size": 1.0}, "PBEsol against r²SCAN": {"on_each_member's_sign": {"agree": 2, "disagree": 0}, "on_each_pair's_order": {"agree": 1, "disagree": 0}, "mean_difference": 0.15, "mean_absolute_difference_as_percent_of_the_mean_size": 0.0, "mean_absolute_difference_in_changes_between_members_as_percent_of_their_mean_size": 8.2}}}, {"quantity": "shift from free SiH(NMe2)3's N bonded to 2 C and Si, in eV", "methods_and_checks": ["Plane-wave PAW DFT in VASP 6.6.1, as the difference of total energies with and without a core hole, corrected on a surface for the hole's periodic images. Each functional takes the same structure, which r²SCAN+rVV10 in our DFT code relaxed, mostly from a learned potential's proposal. Each element's binding energies are tied to one measured line, so the functionals' agreement on their size shows little, and it's their changes between members that test them. The runs have a frozen core, and on our test molecules r²SCAN's 2p shifts of Al, Si, P and S were on average 6 to 7% larger than all-electron PySCF's, by up to 0.6 eV, and some metals' were off by as large a share or more. A small shift whose initial- and final-state parts nearly cancel can be off by a larger one. A member with unlike atoms of an element gives the sort that its note names. Unless the quantity names an element, that atom can be of another element from one member to the next, as the one that binds comes first. Outside metals each face has its own zero, its vacuum level, so a change of binding energy between faces includes that of their potentials, and spectra wouldn't show it as it stands. Members can differ in their site and coverage, and their own records have the known errors."], "members": [{"member": "bare monoclinic ZrO₂(-111)", "note": "1s of N in SiH(NMe2)3, bonded to 2 C and Si, and to Zr of the surface; counted from free SiH(NMe2)3's N bonded to 2 C and Si; its sort is unchecked against measurements", "r²SCAN": -0.82, "HSE06": -0.8, "PBEsol": -0.8}, {"member": "hydroxylated monoclinic ZrO₂(-111), with 4.5 bridging OH per nm²", "note": "1s of N in SiH(NMe2)3, bonded to 2 C and Si, and to Zr of the surface; counted from free SiH(NMe2)3's N bonded to 2 C and Si; its sort is unchecked against measurements", "r²SCAN": 0.16, "HSE06": 0.2, "PBEsol": 0.1}], "agreement": {"margin": 0.1, "all methods": {"on_each_member's_sign": {"agree": 1, "disagree": 0, "too_close_to_tell": 1}, "on_each_pair's_order": {"agree": 1, "disagree": 0}}, "HSE06 against r²SCAN": {"on_each_member's_sign": {"agree": 2, "disagree": 0}, "on_each_pair's_order": {"agree": 1, "disagree": 0}, "mean_difference": 0.03, "mean_absolute_difference_as_percent_of_the_mean_size": 6.1, "mean_absolute_difference_in_changes_between_members_as_percent_of_their_mean_size": 2.0}, "PBEsol against r²SCAN": {"on_each_member's_sign": {"agree": 1, "disagree": 0, "too_close_to_tell": 1}, "on_each_pair's_order": {"agree": 1, "disagree": 0}, "mean_difference": -0.02, "mean_absolute_difference_as_percent_of_the_mean_size": 8.2, "mean_absolute_difference_in_changes_between_members_as_percent_of_their_mean_size": 8.2}}}, {"quantity": "C 1s binding energy from the clean face's vacuum level, in eV", "methods_and_checks": ["Plane-wave PAW DFT in VASP 6.6.1, as the difference of total energies with and without a core hole, corrected on a surface for the hole's periodic images. Each functional takes the same structure, which r²SCAN+rVV10 in our DFT code relaxed, mostly from a learned potential's proposal. Each element's binding energies are tied to one measured line, so the functionals' agreement on their size shows little, and it's their changes between members that test them. The runs have a frozen core, and on our test molecules r²SCAN's 2p shifts of Al, Si, P and S were on average 6 to 7% larger than all-electron PySCF's, by up to 0.6 eV, and some metals' were off by as large a share or more. A small shift whose initial- and final-state parts nearly cancel can be off by a larger one. A member with unlike atoms of an element gives the sort that its note names. Unless the quantity names an element, that atom can be of another element from one member to the next, as the one that binds comes first. Outside metals each face has its own zero, its vacuum level, so a change of binding energy between faces includes that of their potentials, and spectra wouldn't show it as it stands. Members can differ in their site and coverage, and their own records have the known errors."], "members": [{"member": "bare monoclinic ZrO₂(-111)", "note": "1s of C in SiH(NMe2)3, bonded to 3 H and N; its sort is unchecked against measurements", "r²SCAN": 290.56, "HSE06": 290.59, "PBEsol": 290.52}, {"member": "hydroxylated monoclinic ZrO₂(-111), with 4.5 bridging OH per nm²", "note": "1s of C in SiH(NMe2)3, bonded to 3 H and N; its sort is unchecked against measurements", "r²SCAN": 290.54, "HSE06": 290.58, "PBEsol": 290.49}], "agreement": {"margin": 0.1, "all methods": {"on_each_member's_sign": {"agree": 2, "disagree": 0}, "on_each_pair's_order": {"agree": 0, "disagree": 0, "too_close_to_tell": 1}}, "HSE06 against r²SCAN": {"on_each_member's_sign": {"agree": 2, "disagree": 0}, "on_each_pair's_order": {"agree": 0, "disagree": 0, "too_close_to_tell": 1}, "mean_difference": 0.035, "mean_absolute_difference_as_percent_of_the_mean_size": 0.0, "mean_absolute_difference_in_changes_between_members_as_percent_of_their_mean_size": null}, "PBEsol against r²SCAN": {"on_each_member's_sign": {"agree": 2, "disagree": 0}, "on_each_pair's_order": {"agree": 0, "disagree": 0, "too_close_to_tell": 1}, "mean_difference": -0.045, "mean_absolute_difference_as_percent_of_the_mean_size": 0.0, "mean_absolute_difference_in_changes_between_members_as_percent_of_their_mean_size": null}}}, {"quantity": "shift from free SiH(NMe2)3's C bonded to 3 H and N, in eV", "methods_and_checks": ["Plane-wave PAW DFT in VASP 6.6.1, as the difference of total energies with and without a core hole, corrected on a surface for the hole's periodic images. Each functional takes the same structure, which r²SCAN+rVV10 in our DFT code relaxed, mostly from a learned potential's proposal. Each element's binding energies are tied to one measured line, so the functionals' agreement on their size shows little, and it's their changes between members that test them. The runs have a frozen core, and on our test molecules r²SCAN's 2p shifts of Al, Si, P and S were on average 6 to 7% larger than all-electron PySCF's, by up to 0.6 eV, and some metals' were off by as large a share or more. A small shift whose initial- and final-state parts nearly cancel can be off by a larger one. A member with unlike atoms of an element gives the sort that its note names. Unless the quantity names an element, that atom can be of another element from one member to the next, as the one that binds comes first. Outside metals each face has its own zero, its vacuum level, so a change of binding energy between faces includes that of their potentials, and spectra wouldn't show it as it stands. Members can differ in their site and coverage, and their own records have the known errors."], "members": [{"member": "bare monoclinic ZrO₂(-111)", "note": "1s of C in SiH(NMe2)3, bonded to 3 H and N; counted from free SiH(NMe2)3's C bonded to 3 H and N (the one at 291.19 eV in r²SCAN, 1.45 Å from its heavy neighbour); its sort is unchecked against measurements. Of its like atoms that share a line, only the one with the hole gives the shift. They differ in the gas, so a step to another member can include a change of atom.", "r²SCAN": -0.63, "HSE06": -0.61, "PBEsol": -0.65}, {"member": "hydroxylated monoclinic ZrO₂(-111), with 4.5 bridging OH per nm²", "note": "1s of C in SiH(NMe2)3, bonded to 3 H and N; counted from free SiH(NMe2)3's C bonded to 3 H and N; its sort is unchecked against measurements", "r²SCAN": -0.59, "HSE06": -0.56, "PBEsol": -0.63}], "agreement": {"margin": 0.1, "all methods": {"on_each_member's_sign": {"agree": 2, "disagree": 0}, "on_each_pair's_order": {"agree": 0, "disagree": 0, "too_close_to_tell": 1}}, "HSE06 against r²SCAN": {"on_each_member's_sign": {"agree": 2, "disagree": 0}, "on_each_pair's_order": {"agree": 0, "disagree": 0, "too_close_to_tell": 1}, "mean_difference": 0.025, "mean_absolute_difference_as_percent_of_the_mean_size": 4.1, "mean_absolute_difference_in_changes_between_members_as_percent_of_their_mean_size": null}, "PBEsol against r²SCAN": {"on_each_member's_sign": {"agree": 2, "disagree": 0}, "on_each_pair's_order": {"agree": 0, "disagree": 0, "too_close_to_tell": 1}, "mean_difference": -0.03, "mean_absolute_difference_as_percent_of_the_mean_size": 4.9, "mean_absolute_difference_in_changes_between_members_as_percent_of_their_mean_size": null}}}, {"quantity": "shift from the substrate's own line, of a surface atom that the species has changed, in eV", "methods_and_checks": ["Plane-wave PAW DFT in VASP 6.6.1, as the difference of total energies with and without a core hole, corrected on a surface for the hole's periodic images. Each functional takes the same structure, which r²SCAN+rVV10 in our DFT code relaxed, mostly from a learned potential's proposal. Each element's binding energies are tied to one measured line, so the functionals' agreement on their size shows little, and it's their changes between members that test them. The runs have a frozen core, and on our test molecules r²SCAN's 2p shifts of Al, Si, P and S were on average 6 to 7% larger than all-electron PySCF's, by up to 0.6 eV, and some metals' were off by as large a share or more. A small shift whose initial- and final-state parts nearly cancel can be off by a larger one. A member with unlike atoms of an element gives the sort that its note names. Unless the quantity names an element, that atom can be of another element from one member to the next, as the one that binds comes first. Outside metals each face has its own zero, its vacuum level, so a change of binding energy between faces includes that of their potentials, and spectra wouldn't show it as it stands. Members can differ in their site and coverage, and their own records have the known errors."], "members": [{"member": "bare monoclinic ZrO₂(-111)", "note": "3d5/2 of surface Zr bonded to 6 O, and to N of the species; its own record has a doubt; its sort is unchecked against measurements. Its energy was slow to settle, probably as electrons drifted into a level that the hole pulls down, so every functional's value may include some or all of that transfer.", "HSE06": -0.23, "PBEsol": -0.27}, {"member": "hydroxylated monoclinic ZrO₂(-111), with 4.5 bridging OH per nm²", "note": "3d5/2 of surface Zr bonded to 6 O, and to N of the species; the mean of 1 at -0.18 and 1 at 0.19 in r²SCAN; its sort is unchecked against measurements", "r²SCAN": 0.01, "HSE06": 0.03, "PBEsol": 0.0}]}]}